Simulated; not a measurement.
{"material": "amorphous Hf₀.₉Sc₀.₁O₁.₉₅ on GaP", "family": "amorphous insulators on silicon, germanium and other cubic channels", "design": {"channel": "GaP", "host": "Hf", "guest": "Sc", "share": 0.1, "nitrogen": 0}, "what": "one cell of amorphous Hf₀.₉Sc₀.₁O₁.₉₅", "formula": "Hf32Sc4O70", "method": "Quenched from the melt with the learned potential PET-MAD, which also gave the vibrations, and relaxed with its cell in r²SCAN (our DFT code). The gap with vibrations is from one snapshot, so its difference from the gap at rest is noisy. A gap is at Γ. It passes over one filled level for every 20 anions, and up to as many empty ones that are spread over fewer than ten atoms. The optical permittivity is from r²SCAN in VASP.", "check_against_measurements": {"summary": "This method failed its check, against internal photoemission from one group on 12 channels and photoemission from seven groups on silicon. Between channels, a change in the insulator's conduction edge over the channel's valence edge was 0.68 eV off (root mean square), where 0.5 was allowed and predicting no change gives 0.70. A change of insulator was 0.69 eV off for electrons, against 0.64, and 0.87 for holes, against 0.92. Without silica, both were about twice as far off as predicting no change. Against internal photoemission, the conduction edges of insulators other than silica lay 0.5 eV too low on silicon, on average, and 0.5 eV too high on germanium. Barriers for holes were 0.7 eV too high on average, and Al₂O₃'s and HfO₂'s on silicon 0.9 to 2.3 eV too high. Nine of the alloy channels weren't compared, SiGe among them. The channel's gap, which the barrier for electrons subtracts, is unchecked, as are the density, the permittivity and the bonds.", "properties": {}}, "caveats": ["By our own rule, a cell is partly crystallised if its cations' strongest Bragg peak is over half a perfect crystal's. Glassy ones have 0.15 to 0.4 of it, and some lie between.", "The hybrid's gaps of these glasses can miss those of real films by about 2 eV either way. Silica's is 9.9 eV against a measured 8.9 (Afanas'ev and Stesmans, 2000)."], "quench_ps": 13.8, "partly_crystallised": false, "density_g_cm3": 8.14, "optical_permittivity_zz": 3.885, "gap_ev": {"r2scan": 4.437, "hse06": 5.516, "dielectric_dependent_pbe0": 6.347, "dielectric_dependent_pbe0_with_vibrations": 5.912}, "cations": {"Hf": {"anions_around": 6.188, "median_bond_angstrom": 2.097}, "Sc": {"anions_around": 6.0, "median_bond_angstrom": 2.133}}, "largest_force_left_ev_angstrom": 0.046, "structure_from_learned_potential": {"lattice_angstrom": [[11.265, 0.0, 0.0], [0.0, 11.265, 0.0], [0.0, 0.0, 11.265]], "sites_fractional": [["O", 0.1221, 0.2028, 0.2932], ["O", 0.9022, 0.5062, 0.603], ["O", 0.4229, 0.855, 0.0325], ["O", 0.1512, 0.8962, 0.6725], ["O", 0.1936, 0.0255, 0.1147], ["O", 0.6271, 0.7506, 0.4545], ["Sc", 0.7222, 0.083, 0.5367], ["Sc", 0.5426, 0.8417, 0.5934], ["Hf", 0.1183, 0.0748, 0.7235], ["O", 0.9696, 0.275, 0.5074], ["Hf", 0.0342, 0.89, 0.5224], ["O", 0.6354, 0.755, 0.0429], ["O", 0.0796, 0.8109, 0.2019], ["Hf", 0.4807, 0.2719, 0.5414], ["Hf", 0.8426, 0.0883, 0.862], ["O", 0.1043, 0.0697, 0.5285], ["Hf", 0.3712, 0.4564, 0.9334], ["O", 0.6237, 0.0292, 0.0951], ["O", 0.8022, 0.6639, 0.3178], ["O", 0.3257, 0.0377, 0.3163], ["Hf", 0.2346, 0.8952, 0.236], ["Hf", 0.7758, 0.8327, 0.4037], ["Hf", 0.7267, 0.6453, 0.1623], ["O", 0.3902, 0.8843, 0.5351], ["O", 0.6864, 0.2477, 0.1757], ["O", 0.9397, 0.9884, 0.0031], ["Hf", 0.9331, 0.8653, 0.1286], ["O", 0.3907, 0.4932, 0.7577], ["O", 0.5238, 0.8999, 0.7844], ["O", 0.9884, 0.4252, 0.0332], ["Hf", 0.0524, 0.6012, 0.9912], ["O", 0.5022, 0.2415, 0.7217], ["O", 0.1568, 0.0796, 0.8946], ["O", 0.1132, 0.5662, 0.1623], ["Sc", 0.746, 0.0531, 0.2376], ["O", 0.2901, 0.2884, 0.8945], ["Hf", 0.1016, 0.7493, 0.762], ["O", 0.3276, 0.1973, 0.4792], ["O", 0.4979, 0.2729, 0.3463], ["Hf", 0.8414, 0.5332, 0.7601], ["O", 0.8029, 0.1774, 0.3665], ["O", 0.2461, 0.3922, 0.2739], ["O", 0.9525, 0.7816, 0.4095], ["Hf", 0.1026, 0.3316, 0.8947], ["Hf", 0.8129, 0.8275, 0.7436], ["Hf", 0.6534, 0.3057, 0.8034], ["Hf", 0.2899, 0.1391, 0.9942], ["O", 0.4906, 0.6635, 0.6123], ["O", 0.6624, 0.4609, 0.7191], ["O", 0.7326, 0.8921, 0.6029], ["Hf", 0.4583, 0.69, 0.0903], ["O", 0.6552, 0.2536, 0.5185], ["Hf", 0.5742, 0.9087, 0.967], ["Hf", 0.0404, 0.3926, 0.6137], ["O", 0.3951, 0.203, 0.1333], ["O", 0.2034, 0.6486, 0.6755], ["O", 0.3729, 0.5952, 0.4146], ["O", 0.1418, 0.6238, 0.3828], ["O", 0.5467, 0.0538, 0.5876], ["O", 0.7454, 0.4809, 0.1143], ["O", 0.957, 0.7796, 0.6482], ["O", 0.671, 0.4761, 0.385], ["Hf", 0.5505, 0.593, 0.4289], ["Hf", 0.5604, 0.1975, 0.0584], ["O", 0.4859, 0.6055, 0.9299], ["O", 0.7174, 0.2025, 0.9536], ["O", 0.1538, 0.2564, 0.0656], ["O", 0.4739, 0.4421, 0.5351], ["O", 0.5307, 0.3412, 0.9471], ["O", 0.7971, 0.4021, 0.8796], ["Hf", 0.2697, 0.576, 0.2712], ["Sc", 0.5508, 0.5921, 0.7621], ["O", 0.9407, 0.6702, 0.8462], ["O", 0.7806, 0.8671, 0.2182], ["O", 0.2023, 0.4277, 0.5627], ["O", 0.9462, 0.0276, 0.2297], ["O", 0.3614, 0.5349, 0.105], ["O", 0.7188, 0.6817, 0.7576], ["Hf", 0.9821, 0.1462, 0.3976], ["O", 0.5583, 0.6395, 0.2375], ["O", 0.955, 0.2111, 0.9422], ["Hf", 0.9919, 0.6359, 0.2977], ["O", 0.2993, 0.0751, 0.6812], ["Hf", 0.2874, 0.0131, 0.4948], ["O", 0.8955, 0.995, 0.4762], ["O", 0.9102, 0.6832, 0.1026], ["O", 0.3246, 0.7444, 0.2143], ["O", 0.6775, 0.9871, 0.3827], ["O", 0.7486, 0.1655, 0.7284], ["Hf", 0.3232, 0.5474, 0.5957], ["Hf", 0.0328, 0.1198, 0.0933], ["Hf", 0.3182, 0.2255, 0.3008], ["Hf", 0.072, 0.3759, 0.2034], ["O", 0.7474, 0.9332, 0.8766], ["Hf", 0.8232, 0.3394, 0.0471], ["O", 0.4608, 0.0876, 0.9291], ["O", 0.9475, 0.0043, 0.7456], ["O", 0.143, 0.7396, 0.9335], ["O", 0.0113, 0.451, 0.792], ["O", 0.1906, 0.4908, 0.9349], ["O", 0.9637, 0.4611, 0.3077], ["Hf", 0.4609, 0.064, 0.7404], ["O", 0.0892, 0.2512, 0.7277], ["Hf", 0.6753, 0.3106, 0.3497], ["O", 0.9325, 0.2535, 0.1709], ["O", 0.1752, 0.8926, 0.4066]]}, "structure_after_r2scan": {"lattice_angstrom": [[11.322, 0.289, 0.146], [0.289, 11.344, -0.149], [0.146, -0.149, 11.147]], "sites_fractional": [["O", 0.1257, 0.21, 0.3024], ["O", 0.9007, 0.5074, 0.6116], ["O", 0.4259, 0.8573, 0.0335], ["O", 0.1535, 0.8992, 0.6801], ["O", 0.1953, 0.0189, 0.109], ["O", 0.6221, 0.7517, 0.446], ["Sc", 0.7248, 0.0805, 0.5389], ["Sc", 0.5429, 0.8403, 0.5906], ["Hf", 0.1259, 0.0834, 0.7225], ["O", 0.9721, 0.281, 0.5152], ["Hf", 0.0324, 0.8997, 0.5294], ["O", 0.6376, 0.7536, 0.0369], ["O", 0.0807, 0.8075, 0.2102], ["Hf", 0.4726, 0.2781, 0.5444], ["Hf", 0.8453, 0.0832, 0.8605], ["O", 0.1106, 0.0743, 0.5319], ["Hf", 0.3714, 0.4541, 0.9296], ["O", 0.6306, 0.0305, 0.0974], ["O", 0.8041, 0.6627, 0.3179], ["O", 0.3214, 0.0361, 0.3122], ["Hf", 0.2318, 0.8935, 0.2358], ["Hf", 0.7745, 0.8266, 0.4027], ["Hf", 0.7328, 0.6521, 0.1583], ["O", 0.3947, 0.88, 0.5217], ["O", 0.6856, 0.2604, 0.1726], ["O", 0.9409, 0.9903, 0.9942], ["Hf", 0.9558, 0.8509, 0.1042], ["O", 0.3819, 0.4955, 0.7532], ["O", 0.5319, 0.8989, 0.7846], ["O", 0.9867, 0.4215, 0.0385], ["Hf", 0.0366, 0.5856, 0.9793], ["O", 0.4999, 0.2408, 0.7221], ["O", 0.1558, 0.0961, 0.8982], ["O", 0.1117, 0.5616, 0.1589], ["Sc", 0.7627, 0.0429, 0.2323], ["O", 0.296, 0.2845, 0.9008], ["Hf", 0.0918, 0.7668, 0.7735], ["O", 0.3287, 0.1953, 0.4848], ["O", 0.4941, 0.2735, 0.3483], ["Hf", 0.8278, 0.5265, 0.7669], ["O", 0.8046, 0.1789, 0.3624], ["O", 0.2474, 0.3923, 0.2722], ["O", 0.9499, 0.7847, 0.4232], ["Hf", 0.1077, 0.3265, 0.9006], ["Hf", 0.8003, 0.8081, 0.7443], ["Hf", 0.6517, 0.2998, 0.8038], ["Hf", 0.295, 0.1362, 0.9995], ["O", 0.482, 0.6656, 0.6052], ["O", 0.6592, 0.4512, 0.7188], ["O", 0.7393, 0.8787, 0.5938], ["Hf", 0.4621, 0.6889, 0.086], ["O", 0.6463, 0.2477, 0.5208], ["Hf", 0.5759, 0.9101, 0.9687], ["Hf", 0.0442, 0.3976, 0.6186], ["O", 0.3948, 0.1985, 0.1371], ["O", 0.1965, 0.6526, 0.6976], ["O", 0.3703, 0.5919, 0.4068], ["O", 0.1432, 0.6286, 0.385], ["O", 0.5521, 0.0412, 0.5871], ["O", 0.7518, 0.4894, 0.1043], ["O", 0.9598, 0.7931, 0.6589], ["O", 0.6676, 0.4735, 0.3851], ["Hf", 0.5455, 0.5978, 0.422], ["Hf", 0.5631, 0.1981, 0.0636], ["O", 0.4837, 0.6025, 0.9231], ["O", 0.7178, 0.1989, 0.953], ["O", 0.1542, 0.253, 0.07], ["O", 0.4683, 0.4461, 0.5372], ["O", 0.5286, 0.3378, 0.9488], ["O", 0.7947, 0.3896, 0.8767], ["Hf", 0.2673, 0.5734, 0.2635], ["Sc", 0.5405, 0.5853, 0.7506], ["O", 0.9148, 0.6726, 0.8426], ["O", 0.8025, 0.8612, 0.2071], ["O", 0.2007, 0.4373, 0.5599], ["O", 0.9564, 0.0267, 0.2214], ["O", 0.3671, 0.5341, 0.1004], ["O", 0.7022, 0.6723, 0.7477], ["Hf", 0.9818, 0.1537, 0.399], ["O", 0.5615, 0.6418, 0.2323], ["O", 0.9523, 0.2122, 0.9408], ["Hf", 0.9946, 0.64, 0.3012], ["O", 0.3076, 0.0678, 0.6834], ["Hf", 0.2905, 0.0121, 0.4912], ["O", 0.9017, 0.0124, 0.4835], ["O", 0.9133, 0.6741, 0.1019], ["O", 0.3233, 0.7413, 0.2095], ["O", 0.6887, 0.9861, 0.3782], ["O", 0.7412, 0.1524, 0.7256], ["Hf", 0.3153, 0.5564, 0.5909], ["Hf", 0.0341, 0.1167, 0.086], ["Hf", 0.3155, 0.2253, 0.3066], ["Hf", 0.0729, 0.376, 0.2083], ["O", 0.7529, 0.9291, 0.8724], ["Hf", 0.8234, 0.335, 0.0484], ["O", 0.4696, 0.0864, 0.932], ["O", 0.9599, 0.0281, 0.7349], ["O", 0.0869, 0.7591, 0.9573], ["O", 0.0089, 0.4603, 0.81], ["O", 0.1905, 0.488, 0.9361], ["O", 0.9713, 0.4683, 0.3206], ["Hf", 0.4679, 0.0658, 0.7409], ["O", 0.1022, 0.2622, 0.7275], ["Hf", 0.6696, 0.3076, 0.3531], ["O", 0.9357, 0.2552, 0.1748], ["O", 0.1752, 0.894, 0.4093]]}, "run_times": ["r²SCAN and HSE06 on the channel's crystal in our DFT code (8 atoms): 15 s on 16 vCPUs (AMD EPYC).", "melt, quench and vibrations of the glass with PET-MAD, 6 runs (106 atoms): 2,211 to 2,326 s each on 4 vCPUs (AMD EPYC).", "r²SCAN relaxation of the glass in our DFT code, 6 runs (106 atoms): 157 to 809 s each on 16 vCPUs (AMD EPYC, Intel Xeon).", "levels of the glass in our DFT code, once with HSE06 and twice with dielectric-dependent PBE0, 6 runs (106 atoms): 526 to 819 s each on 16 vCPUs (AMD EPYC, Intel Xeon).", "melt and quench of the insulator on the channel with PET-MAD, 10 runs (218 atoms): 744 to 1,340 s each on 16 vCPUs (AMD EPYC, Intel Xeon).", "r²SCAN relaxation of the stack in our DFT code, 10 runs (218 atoms): 202 to 871 s each on 16 vCPUs (AMD EPYC, Intel Xeon)."]}